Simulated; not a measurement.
{"formula": "CaMn3Al9", "space_group": "C2/m", "property": "altermagnetism and spin splitting", "method": {"name": "r²SCAN", "program": "dft", "known_error": "Its classing of a given order agreed with a second analysis for all 137 antiferromagnets in our tests, so it is as sure as the calculated order and structure."}, "notes": ["In the calculated order, spins are opposed in all of the Mn2–Mn2 pairs at 2.57 Å. An element's sites are numbered as they come in the structure. The real crystal's pattern can be another.", "The remaining notes are on the crystal's structure and ground state.", "r²SCAN can give a metal moments that are too large, or that the real one lacks, and can choose the wrong order."], "caution": "The crystal's structure or ground state is in some doubt; see the notes after the results.", "structure": {"cell": {"a": 5.136, "b": 12.822, "c": 6.805, "beta": 111.55}, "sites": [["Ca", "2a", 0, 0, 0], ["Mn", "2d", 0, 0.5, 0.5], ["Mn", "4e", 0.25, 0.25, 0], ["Al", "2c", 0, 0, 0.5], ["Al", "8j", 0.0983, 0.3865, 0.2187], ["Al", "8j", 0.1784, 0.1756, 0.3427]], "relaxed_in": "r²SCAN", "starting_structure": "a calculated one from the Materials Project"}, "values": {"is_altermagnet": false, "largest_spin_moment_within_a_sphere_μB": 2.83}, "ground_state": {"method": "r²SCAN", "program": "dft", "energy_above_hull_meV_per_atom": 3, "magnetic_order": "antiferromagnetic"}, "notes_on_the_results": {"notes": ["It isn't an altermagnet, since a translation takes one spin's atoms to the other's, which makes the two spins' bands the same at every k-point. None of the orders that were searched is one.", "The remaining notes are on the crystal's structure and ground state.", "Against the structure on which the magnetic orders were first compared, the lowest one's relaxation strains the crystal by up to 1.5% and shifts atoms by up to 0.05 Å."]}}